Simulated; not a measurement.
{"formula": "C19H14N4OS", "space_group": "P-1", "property": "refractive index and optical absorption", "method": {"name": "r²SCAN+rVV10 by independent particles, moved to HSE06's gap, without excitons, local fields, phonons or spin–orbit coupling", "program": "dft", "known_error": "In our tests on three crystals of molecules or rare-gas atoms the refractive index was 6 to 9% too high, partly because their relaxed cells are denser than the measured ones."}, "notes": ["Local fields, which are strong in a molecule or a molecular ion, would lower the index most along its bonds, and can halve the birefringence, though they hardly changed a carbonate's.", "The onsets rest on HSE06's gap, which is too narrow in such crystals, and leave out excitons, which lower a real edge and so take back much of that error, or reverse it. In our two tests, that gap lay 0.3 and 0.4 eV above the measured edge of absorption.", "Coordinates of k are in the reciprocal axes of the conventional cell.", "The remaining notes are on the crystal's structure and ground state.", "In a crystal of molecules, the gap in r²SCAN+rVV10 was typically 35 to 45% narrower than by G₀W₀ in our tests."], "values": {"refractive_index_at_long_wavelengths": 1.92, "electronic_permittivity": 3.69, "refractive_index_at_589_nm": 2.04, "refractive_index_at_589_nm_by_polarisation": {"at 43° from b": 1.6, "at 20° from c": 2.2, "at 48° from b": 2.25}, "birefringence_at_long_wavelengths": 0.522, "birefringence_at_589_nm": 0.654, "abbe_number": 8.0, "onset_of_direct_absorption_at_1_per_μm_eV": 2.93, "onset_above_band_gap_eV": 0.04, "onset_of_direct_absorption_at_10_per_μm_eV": 3.02, "direct_absorption_at_589_nm_per_μm": 0, "efficiency_of_an_ideal_solar_cell_0.5_μm_thick_by_direct_absorption_percent": 5.5}, "structure": {"cell": {"a": 9.097, "b": 9.235, "c": 10.338, "alpha": 114.98, "beta": 97.91, "gamma": 95.59}, "sites": [["C", "2i", 0.0017, 0.2679, 0.0319], ["C", "2i", 0.0188, 0.8496, 0.1129], ["C", "2i", 0.05, 0.1181, 0.4037], ["C", "2i", 0.0821, 0.2169, 0.5522], ["C", "2i", 0.119, 0.4161, 0.077], ["C", "2i", 0.1273, 0.9882, 0.168], ["C", "2i", 0.1623, 0.1062, 0.3212], ["C", "2i", 0.1607, 0.5107, 0.3529], ["C", "2i", 0.1762, 0.5362, 0.2307], ["C", "2i", 0.1807, 0.8785, 0.9247], ["C", "2i", 0.2257, 0.3061, 0.621], ["C", "2i", 0.2231, 0.6323, 0.4918], ["C", "2i", 0.2566, 0.6846, 0.2516], ["C", "2i", 0.3005, 0.7794, 0.5106], ["C", "2i", 0.3065, 0.1989, 0.3907], ["C", "2i", 0.3177, 0.8054, 0.3899], ["C", "2i", 0.3372, 0.2975, 0.5396], ["C", "2i", 0.3434, 0.0727, 0.9533], ["C", "2i", 0.4659, 0.637, 0.9209], ["H", "2i", 0.006, 0.7745, 0.3857], ["H", "2i", 0.0474, 0.1735, 0.8167], ["H", "2i", 0.0635, 0.9472, 0.6488], ["H", "2i", 0.0995, 0.3976, 0.3397], ["H", "2i", 0.2087, 0.6138, 0.5865], ["H", "2i", 0.2486, 0.3821, 0.7372], ["H", "2i", 0.2684, 0.7026, 0.1564], ["H", "2i", 0.3453, 0.8734, 0.6199], ["H", "2i", 0.3785, 0.9197, 0.404], ["H", "2i", 0.3937, 0.1928, 0.3283], ["H", "2i", 0.3798, 0.5623, 0.9406], ["H", "2i", 0.4167, 0.6718, 0.8382], ["H", "2i", 0.4491, 0.3681, 0.5919], ["H", "2i", 0.4413, 0.4273, 0.1118], ["O", "2i", 0.1668, 0.4357, 0.979], ["N", "2i", 0.0802, 0.7436, 0.8745], ["N", "2i", 0.2044, 1.0012, 0.0682], ["N", "2i", 0.2711, 0.9246, 0.8532], ["N", "2i", 0.3085, 0.1262, 0.0858], ["S", "2i", 0.4706, 0.1856, 0.9073]], "relaxed_in": "r²SCAN+rVV10", "starting_structure": "a measured one from the Crystallography Open Database"}, "ground_state": {"method": "r²SCAN+rVV10", "program": "dft", "energy_above_hull_meV_per_atom": 245, "magnetic_order": "none"}, "notes_on_the_results": {"notes": ["Every transition is moved up by 0.74 eV, which makes the least direct gap 2.89 eV, as in HSE06. That is also its band gap.", "The transition across r²SCAN+rVV10's least direct gap, at the zone-boundary point k = (0.5, 0, 0), is forbidden or nearly so: its Kane energy 2|p|²/m is under 0.01 eV. The first transition at that point whose mean Kane energy is 1 eV or more lies 1.44 eV higher.", "Some polarisation reaches 1 per μm at 2.91 eV, and at 3.17 eV all of them do, a spread of 0.27 eV. The first polarisation lies at 40° from b and the last at 43° from b, 78° apart.", "Up to 10 eV, the mean ε₂, smoothed by 0.1 eV, has peaks of 2.2 at 3.5 eV, 3.9 at 4.4 eV, 4.1 at 6.1 eV and 1.7 at 9.1 eV.", "Sunlight (AM1.5G) offers 2.5 mA/cm² above the band gap of 2.89 eV, of which a film 500 nm thick on a mirror, with no reflection at its front, absorbs 2.3. With only the radiative loss of a perfect absorber with that gap, a film's efficiency would be 5.5%."]}, "run_times": {"this_property": ["HSE06 single point with band energies (78 atoms, 12 k-points, bands at 6 k-points): 66 s on 32 vCPUs (Intel Xeon).", "r²SCAN+rVV10 single point with independent-particle optics (78 atoms, 3×3×3 k-mesh, 309 bands, k·p interpolation between the k-points): 2.5 min on 16 vCPUs (Intel Xeon).", "r²SCAN+rVV10 single point with independent-particle optics (78 atoms, 3×3×3 k-mesh, 1 k-point for the optics, 101 empty bands): 87 s on 16 vCPUs (Intel Xeon).", "Together these used 98 vCPU-minutes."]}}